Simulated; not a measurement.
{"material": "amorphous Sr₀.₈Ga₀.₂O₁.₁ on 4H-SiC", "family": "amorphous insulators on GaN and silicon carbide", "design": {"channel": "4H-SiC", "host": "Sr", "guest": "Ga", "share": 0.2, "nitrogen": 0}, "what": "one periodic stack of amorphous Sr₀.₈Ga₀.₂O₁.₁ and 4H-SiC(0001), with two interfaces", "formula": "Ga10Sr40C120H24O67Si120", "method": "Quenched from the melt with the learned potential PET-MAD, and partly relaxed in r²SCAN with the channel's inner planes held. The barriers use this stack's line-up, HSE06 edges for the channel, and dielectric-dependent PBE0 edges for the vibrating glass. The channel is two mirrored halves, whose backs are capped with hydrogen and face each other across a gap.", "check_against_measurements": {"summary": "Barriers for holes were compared with 18 photoemission values from three groups, mostly of simple oxides on GaN. A change of insulator within one group's values was 0.63 eV off, against 1.03 eV for predicting no change, but among the metal oxides alone it was hardly better than predicting no change. Barriers for electrons failed the same check (1.6 eV off, no better than no change), and oxynitrides, the interface's own dipole and the other properties are unchecked.", "properties": {"barrier for holes": {"bar": "missed, with an error in a change of 0.63 eV, where 0.5 was allowed and predicting no change gives 1.03", "least_change_taken_as_resolved": "0.65 eV"}}, "failed": {"barrier for electrons": "an error in a change of 1.63 eV, against a bar of 0.50 and 1.60 for predicting no change"}}, "known_limit": "Against 12 measured cases on GaN and SiC, ten of this method's conduction edges were within about 0.8 eV, as often high as low. MgO's was about 3 eV too low, and that of an oxide of Al and Ti 1.5 eV too high. So a change in the barrier for electrons between insulators was no better than predicting none.", "caveats": ["By our own rule, a cell is partly crystallised if its cations' strongest Bragg peak is over half a perfect crystal's. Glassy ones have 0.15 to 0.4 of it, and some lie between.", "The hybrid's gaps of these glasses can miss those of real films by about 2 eV either way. Silica's is 9.9 eV against a measured 8.9 (Afanas'ev and Stesmans, 2000), and MgO's barriers on GaN are 2.3 eV for holes and 0.1 for electrons, against a measured 1.2 and 2.8 (Supardan and colleagues, 2019)."], "quench_ps": 13.8, "partly_crystallised": false, "strongest_bragg_peak_of_the_cations": 0.187, "barriers_ev": {"electrons": -0.567, "holes": 2.229}, "r2scan_gap_at_one_k_point_ev": 1.584, "largest_force_left_ev_angstrom": 0.116, "structure_from_learned_potential": {"lattice_angstrom": [[9.228, 5.328, 0.0], [-9.228, 5.328, 0.0], [0.0, 0.0, 51.43]], "sites_fractional": [["Si", 0.0068, 0.5009, 0.5343], ["Si", 0.1727, 0.8361, 0.5336], ["Si", 0.997, 0.006, 0.534], ["Si", 0.1639, 0.3329, 0.5324], ["Si", 0.3324, 0.6663, 0.5227], ["Si", 0.3316, 0.1666, 0.5346], ["Si", 0.502, 0.5012, 0.5351], ["Si", 0.6625, 0.8331, 0.5343], ["Si", 0.5001, 0.0057, 0.5323], ["Si", 0.6678, 0.3383, 0.5344], ["Si", 0.8374, 0.6714, 0.5358], ["Si", 0.8284, 0.1694, 0.5331], ["C", 0.1662, 0.6681, 0.5195], ["C", 0.3332, 0.0028, 0.5203], ["C", 0.1659, 0.1677, 0.5208], ["C", 0.3339, 0.4987, 0.5208], ["C", 0.4993, 0.8353, 0.5198], ["C", 0.4987, 0.3349, 0.5217], ["C", 0.6679, 0.6679, 0.5221], ["C", 0.8287, 0.0004, 0.5213], ["C", 0.6661, 0.1711, 0.5203], ["C", 0.8384, 0.5048, 0.5222], ["C", 0.0028, 0.8384, 0.5226], ["C", 0.9991, 0.3332, 0.5203], ["Si", 0.165, 0.667, 0.4828], ["Si", 0.3331, 0.0014, 0.4841], ["Si", 0.1661, 0.166, 0.4843], ["Si", 0.3337, 0.4982, 0.4832], ["Si", 0.5012, 0.8349, 0.4829], ["Si", 0.5001, 0.3336, 0.4848], ["Si", 0.6678, 0.6665, 0.4849], ["Si", 0.8328, 0.9998, 0.4844], ["Si", 0.6667, 0.1683, 0.4841], ["Si", 0.8339, 0.5007, 0.485], ["Si", 0.0002, 0.8345, 0.4849], ["Si", 0.9989, 0.3327, 0.484], ["C", 0.1667, 0.5, 0.4718], ["C", 0.3333, 0.8333, 0.4718], ["C", 0.1667, 1.0, 0.4718], ["C", 0.3333, 0.3333, 0.4718], ["C", 0.5, 0.6667, 0.4718], ["C", 0.5, 0.1667, 0.4718], ["C", 0.6667, 0.5, 0.4718], ["C", 0.8333, 0.8333, 0.4718], ["C", 0.6667, 1.0, 0.4718], ["C", 0.8333, 0.3333, 0.4718], ["C", 0.0, 0.6667, 0.4718], ["C", 0.0, 0.1667, 0.4718], ["Si", 0.1667, 0.5, 0.4349], ["Si", 0.3333, 0.8333, 0.4349], ["Si", 0.1667, 1.0, 0.4349], ["Si", 0.3333, 0.3333, 0.4349], ["Si", 0.5, 0.6667, 0.4349], ["Si", 0.5, 0.1667, 0.4349], ["Si", 0.6667, 0.5, 0.4349], ["Si", 0.8333, 0.8333, 0.4349], ["Si", 0.6667, 1.0, 0.4349], ["Si", 0.8333, 0.3333, 0.4349], ["Si", 0.0, 0.6667, 0.4349], ["Si", 0.0, 0.1667, 0.4349], ["C", 0.1667, 0.6667, 0.4227], ["C", 0.3333, 0.0, 0.4227], ["C", 0.1667, 0.1667, 0.4227], ["C", 0.3333, 0.5, 0.4227], ["C", 0.5, 0.8333, 0.4227], ["C", 0.5, 0.3333, 0.4227], ["C", 0.6667, 0.6667, 0.4227], ["C", 0.8333, 0.0, 0.4227], ["C", 0.6667, 0.1667, 0.4227], ["C", 0.8333, 0.5, 0.4227], ["C", 0.0, 0.8333, 0.4227], ["C", 0.0, 0.3333, 0.4227], ["Si", 0.1667, 0.6667, 0.386], ["Si", 0.3333, 0.0, 0.386], ["Si", 0.1667, 0.1667, 0.386], ["Si", 0.3333, 0.5, 0.386], ["Si", 0.5, 0.8333, 0.386], ["Si", 0.5, 0.3333, 0.386], ["Si", 0.6667, 0.6667, 0.386], ["Si", 0.8333, 0.0, 0.386], ["Si", 0.6667, 0.1667, 0.386], ["Si", 0.8333, 0.5, 0.386], ["Si", 0.0, 0.8333, 0.386], ["Si", 0.0, 0.3333, 0.386], ["C", 1.0, 0.5, 0.3738], ["C", 0.1667, 0.8333, 0.3738], ["C", 0.0, 0.0, 0.3738], ["C", 0.1667, 0.3333, 0.3738], ["C", 0.3333, 0.6667, 0.3738], ["C", 0.3333, 0.1667, 0.3738], ["C", 0.5, 0.5, 0.3738], ["C", 0.6667, 0.8333, 0.3738], ["C", 0.5, 1.0, 0.3738], ["C", 0.6667, 0.3333, 0.3738], ["C", 0.8333, 0.6667, 0.3738], ["C", 0.8333, 0.1667, 0.3738], ["Si", 1.0, 0.5, 0.337], ["Si", 0.1667, 0.8333, 0.337], ["Si", 0.0, 0.0, 0.337], ["Si", 0.1667, 0.3333, 0.337], ["Si", 0.3333, 0.6667, 0.337], ["Si", 0.3333, 0.1667, 0.337], ["Si", 0.5, 0.5, 0.337], ["Si", 0.6667, 0.8333, 0.337], ["Si", 0.5, 1.0, 0.337], ["Si", 0.6667, 0.3333, 0.337], ["Si", 0.8333, 0.6667, 0.337], ["Si", 0.8333, 0.1667, 0.337], ["C", 0.1667, 0.6667, 0.3248], ["C", 0.3333, 0.0, 0.3248], ["C", 0.1667, 0.1667, 0.3248], ["C", 0.3333, 0.5, 0.3248], ["C", 0.5, 0.8333, 0.3248], ["C", 0.5, 0.3333, 0.3248], ["C", 0.6667, 0.6667, 0.3248], ["C", 0.8333, 0.0, 0.3248], ["C", 0.6667, 0.1667, 0.3248], ["C", 0.8333, 0.5, 0.3248], ["C", 0.0, 0.8333, 0.3248], ["C", 0.0, 0.3333, 0.3248], ["H", 0.1667, 0.6667, 0.3039], ["H", 0.3333, 0.0, 0.3039], ["H", 0.1667, 0.1667, 0.3039], ["H", 0.3333, 0.5, 0.3039], ["H", 0.5, 0.8333, 0.3039], ["H", 0.5, 0.3333, 0.3039], ["H", 0.6667, 0.6667, 0.3039], ["H", 0.8333, 0.0, 0.3039], ["H", 0.6667, 0.1667, 0.3039], ["H", 0.8333, 0.5, 0.3039], ["H", 0.0, 0.8333, 0.3039], ["H", 0.0, 0.3333, 0.3039], ["Si", 0.9994, 0.4937, 0.9986], ["Si", 0.1657, 0.8297, 0.9996], ["Si", 0.011, 0.002, 0.9979], ["Si", 0.1689, 0.3328, 0.9988], ["Si", 0.3305, 0.6644, 0.01], ["Si", 0.337, 0.169, 0.9985], ["Si", 0.5035, 0.5124, 0.9984], ["Si", 0.6685, 0.8357, 0.9985], ["Si", 0.4928, 0.9981, 0.9972], ["Si", 0.667, 0.3355, 0.0066], ["Si", 0.831, 0.672, 0.9983], ["Si", 0.8358, 0.1657, 0.9966], ["C", 0.1618, 0.662, 0.0131], ["C", 0.3323, 0.9999, 0.0117], ["C", 0.1721, 0.1698, 0.0119], ["C", 0.3335, 0.4987, 0.0133], ["C", 0.4989, 0.8353, 0.0119], ["C", 0.5016, 0.3399, 0.0116], ["C", 0.6673, 0.6711, 0.0124], ["C", 0.8372, 0.0017, 0.0105], ["C", 0.665, 0.1646, 0.0103], ["C", 0.8356, 0.5026, 0.0114], ["C", 0.0008, 0.832, 0.012], ["C", 0.9994, 0.3301, 0.0115], ["Si", 0.1645, 0.6657, 0.0499], ["Si", 0.3327, 0.0002, 0.0483], ["Si", 0.1668, 0.1663, 0.0483], ["Si", 0.3333, 0.4985, 0.0499], ["Si", 0.501, 0.835, 0.0494], ["Si", 0.4996, 0.3348, 0.0491], ["Si", 0.6675, 0.6682, 0.0485], ["Si", 0.8353, 0.0006, 0.0477], ["Si", 0.6664, 0.1655, 0.0487], ["Si", 0.8343, 0.5013, 0.049], ["Si", 1.0, 0.834, 0.0483], ["Si", 0.9996, 0.3316, 0.0481], ["C", 0.1667, 0.5, 0.0611], ["C", 0.3333, 0.8333, 0.0611], ["C", 0.1667, 1.0, 0.0611], ["C", 0.3333, 0.3333, 0.0611], ["C", 0.5, 0.6667, 0.0611], ["C", 0.5, 0.1667, 0.0611], ["C", 0.6667, 0.5, 0.0611], ["C", 0.8333, 0.8333, 0.0611], ["C", 0.6667, 1.0, 0.0611], ["C", 0.8333, 0.3333, 0.0611], ["C", 0.0, 0.6667, 0.0611], ["C", 0.0, 0.1667, 0.0611], ["Si", 0.1667, 0.5, 0.0979], ["Si", 0.3333, 0.8333, 0.0979], ["Si", 0.1667, 1.0, 0.0979], ["Si", 0.3333, 0.3333, 0.0979], ["Si", 0.5, 0.6667, 0.0979], ["Si", 0.5, 0.1667, 0.0979], ["Si", 0.6667, 0.5, 0.0979], ["Si", 0.8333, 0.8333, 0.0979], ["Si", 0.6667, 1.0, 0.0979], ["Si", 0.8333, 0.3333, 0.0979], ["Si", 0.0, 0.6667, 0.0979], ["Si", 0.0, 0.1667, 0.0979], ["C", 0.1667, 0.6667, 0.1102], ["C", 0.3333, 0.0, 0.1102], ["C", 0.1667, 0.1667, 0.1102], ["C", 0.3333, 0.5, 0.1102], ["C", 0.5, 0.8333, 0.1102], ["C", 0.5, 0.3333, 0.1102], ["C", 0.6667, 0.6667, 0.1102], ["C", 0.8333, 0.0, 0.1102], ["C", 0.6667, 0.1667, 0.1102], ["C", 0.8333, 0.5, 0.1102], ["C", 0.0, 0.8333, 0.1102], ["C", 0.0, 0.3333, 0.1102], ["Si", 0.1667, 0.6667, 0.1469], ["Si", 0.3333, 0.0, 0.1469], ["Si", 0.1667, 0.1667, 0.1469], ["Si", 0.3333, 0.5, 0.1469], ["Si", 0.5, 0.8333, 0.1469], ["Si", 0.5, 0.3333, 0.1469], ["Si", 0.6667, 0.6667, 0.1469], ["Si", 0.8333, 0.0, 0.1469], ["Si", 0.6667, 0.1667, 0.1469], ["Si", 0.8333, 0.5, 0.1469], ["Si", 0.0, 0.8333, 0.1469], ["Si", 0.0, 0.3333, 0.1469], ["C", 1.0, 0.5, 0.159], ["C", 0.1667, 0.8333, 0.159], ["C", 0.0, 0.0, 0.159], ["C", 0.1667, 0.3333, 0.159], ["C", 0.3333, 0.6667, 0.159], ["C", 0.3333, 0.1667, 0.159], ["C", 0.5, 0.5, 0.159], ["C", 0.6667, 0.8333, 0.159], ["C", 0.5, 1.0, 0.159], ["C", 0.6667, 0.3333, 0.159], ["C", 0.8333, 0.6667, 0.159], ["C", 0.8333, 0.1667, 0.159], ["Si", 1.0, 0.5, 0.1958], ["Si", 0.1667, 0.8333, 0.1958], ["Si", 0.0, 0.0, 0.1958], ["Si", 0.1667, 0.3333, 0.1958], ["Si", 0.3333, 0.6667, 0.1958], ["Si", 0.3333, 0.1667, 0.1958], ["Si", 0.5, 0.5, 0.1958], ["Si", 0.6667, 0.8333, 0.1958], ["Si", 0.5, 1.0, 0.1958], ["Si", 0.6667, 0.3333, 0.1958], ["Si", 0.8333, 0.6667, 0.1958], ["Si", 0.8333, 0.1667, 0.1958], ["C", 0.1667, 0.6667, 0.2081], ["C", 0.3333, 0.0, 0.2081], ["C", 0.1667, 0.1667, 0.2081], ["C", 0.3333, 0.5, 0.2081], ["C", 0.5, 0.8333, 0.2081], ["C", 0.5, 0.3333, 0.2081], ["C", 0.6667, 0.6667, 0.2081], ["C", 0.8333, 0.0, 0.2081], ["C", 0.6667, 0.1667, 0.2081], ["C", 0.8333, 0.5, 0.2081], ["C", 0.0, 0.8333, 0.2081], ["C", 0.0, 0.3333, 0.2081], ["H", 0.1667, 0.6667, 0.2289], ["H", 0.3333, 0.0, 0.2289], ["H", 0.1667, 0.1667, 0.2289], ["H", 0.3333, 0.5, 0.2289], ["H", 0.5, 0.8333, 0.2289], ["H", 0.5, 0.3333, 0.2289], ["H", 0.6667, 0.6667, 0.2289], ["H", 0.8333, 0.0, 0.2289], ["H", 0.6667, 0.1667, 0.2289], ["H", 0.8333, 0.5, 0.2289], ["H", 0.0, 0.8333, 0.2289], ["H", 0.0, 0.3333, 0.2289], ["O", 0.1896, 0.8243, 0.5645], ["Sr", 0.3164, 0.3287, 0.5975], ["O", 0.9595, 0.5197, 0.7134], ["O", 0.0051, 0.5187, 0.9036], ["O", 0.4262, 0.6263, 0.6197], ["O", 0.0313, 0.9939, 0.8581], ["Sr", 0.1346, 0.4534, 0.8094], ["O", 0.4524, 0.9241, 0.6208], ["O", 0.7153, 0.3214, 0.63], ["O", 0.029, 0.7734, 0.8074], ["O", 0.325, 0.4572, 0.7828], ["O", 0.2861, 0.5151, 0.911], ["O", 0.9223, 0.2112, 0.7202], ["Sr", 0.4068, 0.7203, 0.951], ["Sr", 0.4595, 0.1456, 0.8752], ["Sr", 0.6821, 0.5751, 0.8942], ["O", 0.1654, 0.7546, 0.7533], ["O", 0.634, 0.8256, 0.5652], ["Sr", 0.7539, 0.2573, 0.7465], ["O", 0.5072, 0.2275, 0.7327], ["O", 0.0252, 0.8552, 0.9088], ["Sr", 0.9794, 0.6561, 0.9394], ["O", 0.2205, 0.4869, 0.7141], ["O", 0.5008, 0.9965, 0.563], ["Sr", 0.8686, 0.4978, 0.593], ["Sr", 0.8604, 0.8265, 0.7764], ["Sr", 0.8531, 0.5094, 0.6631], ["Sr", 0.2477, 0.8948, 0.6483], ["Sr", 0.3779, 0.7695, 0.5815], ["O", 0.2723, 0.1602, 0.8997], ["O", 0.3308, 0.0052, 0.7873], ["Sr", 0.561, 0.0096, 0.7996], ["Ga", 0.3281, 0.8001, 0.8408], ["O", 0.7186, 0.8144, 0.8975], ["Ga", 0.5778, 0.453, 0.8398], ["O", 0.2325, 0.6318, 0.8612], ["O", 0.2714, 0.9269, 0.8498], ["Sr", 0.2499, 0.7335, 0.7064], ["O", 0.4999, 0.5436, 0.8598], ["Sr", 0.5249, 0.1543, 0.5954], ["O", 0.9901, 0.3766, 0.6674], ["Sr", 0.505, 0.6617, 0.8143], ["O", 0.8303, 0.1689, 0.9651], ["Ga", 0.1937, 0.8096, 0.7893], ["O", 0.6493, 0.837, 0.9678], ["O", 0.3169, 0.7991, 0.9134], ["Sr", 0.2465, 0.0183, 0.7432], ["Sr", 0.4526, 0.7021, 0.7522], ["O", 0.0376, 0.0029, 0.9674], ["Sr", 0.4707, 0.302, 0.7853], ["O", 0.6511, 0.8654, 0.6584], ["Sr", 0.2305, 0.3504, 0.8717], ["Sr", 0.6593, 0.6854, 0.5946], ["O", 0.6164, 0.4781, 0.6765], ["Sr", 0.1848, 0.0558, 0.82], ["O", 0.4896, 0.5023, 0.5666], ["O", 0.306, 0.9892, 0.6944], ["O", 0.2886, 0.7246, 0.8063], ["O", 0.038, 0.6711, 0.6309], ["Ga", 0.0791, 0.0333, 0.8934], ["Sr", 0.1279, 0.2994, 0.7515], ["O", 0.4254, 0.2654, 0.8353], ["O", 0.3252, 0.7131, 0.664], ["Sr", 0.6592, 0.5074, 0.722], ["Sr", 0.8548, 0.3514, 0.8717], ["O", 0.1717, 0.8045, 0.969], ["Ga", 0.9888, 0.1949, 0.5804], ["O", 0.0267, 0.2439, 0.6141], ["O", 0.3643, 0.1814, 0.9677], ["O", 0.1627, 0.3307, 0.5641], ["Sr", 0.257, 0.9841, 0.9374], ["Sr", 0.8346, 0.4982, 0.8028], ["O", 0.9916, 0.0263, 0.5662], ["Sr", 0.7983, 0.1593, 0.6446], ["O", 0.585, 0.3428, 0.9135], ["Sr", 0.5013, 0.7743, 0.8843], ["O", 0.6338, 0.5346, 0.8068], ["O", 0.0413, 0.5116, 0.5648], ["O", 0.313, 0.1237, 0.6243], ["O", 0.1879, 0.3483, 0.968], ["Sr", 0.4794, 0.5986, 0.6796], ["Ga", 0.2004, 0.6206, 0.898], ["Sr", 0.1523, 0.5136, 0.6333], ["O", 0.0089, 0.2963, 0.8454], ["O", 0.7616, 0.5008, 0.8538], ["Ga", 0.4815, 0.7977, 0.6402], ["O", 0.9954, 0.4378, 0.7698], ["Ga", 0.027, 0.3846, 0.7022], ["O", 0.9999, 0.4917, 0.9676], ["Sr", 0.8249, 0.0337, 0.8674], ["Sr", 0.5043, 0.2422, 0.6587], ["O", 0.6421, 0.8429, 0.7826], ["Sr", 0.1215, 0.946, 0.5922], ["Sr", 0.8444, 0.9231, 0.9376], ["O", 0.6053, 0.7005, 0.7191], ["O", 0.67, 0.2565, 0.789], ["O", 0.843, 0.6813, 0.5677], ["Sr", 0.0224, 0.7632, 0.8617], ["O", 0.6391, 0.1484, 0.6854], ["O", 0.5275, 0.8747, 0.8413], ["Sr", 0.0312, 0.3333, 0.9358], ["O", 0.9944, 0.1408, 0.9044], ["O", 0.491, 0.5313, 0.9681], ["Ga", 0.4917, 0.0799, 0.7091], ["O", 0.8294, 0.178, 0.5649], ["Sr", 0.6465, 0.1791, 0.9349], ["Ga", 0.994, 0.5785, 0.7485], ["O", 0.6689, 0.3432, 0.5655], ["O", 0.4851, 0.9871, 0.9658], ["O", 0.0864, 0.0636, 0.7684], ["O", 0.6742, 0.1235, 0.8899], ["O", 0.8205, 0.6717, 0.9675], ["O", 0.3219, 0.1573, 0.5662], ["Sr", 0.7101, 0.9605, 0.7034], ["O", 0.8342, 0.5928, 0.7574], ["Sr", 0.3791, 0.3518, 0.936], ["O", 0.4961, 0.9316, 0.7281]]}, "structure_after_r2scan": {"lattice_angstrom": [[9.228, 5.328, 0.0], [-9.228, 5.328, 0.0], [0.0, 0.0, 51.43]], "sites_fractional": [["Si", 0.0071, 0.4994, 0.534], ["Si", 0.1721, 0.8345, 0.5334], ["Si", 0.9965, 0.0044, 0.5336], ["Si", 0.1639, 0.3316, 0.5323], ["Si", 0.332, 0.6652, 0.5228], ["Si", 0.3315, 0.1649, 0.5342], ["Si", 0.5016, 0.5001, 0.5345], ["Si", 0.6622, 0.8315, 0.534], ["Si", 0.4987, 0.0022, 0.532], ["Si", 0.6662, 0.3358, 0.5344], ["Si", 0.8369, 0.6694, 0.5356], ["Si", 0.8282, 0.1679, 0.533], ["C", 0.1659, 0.667, 0.5193], ["C", 0.3328, 0.0013, 0.5202], ["C", 0.1659, 0.1666, 0.5208], ["C", 0.3334, 0.498, 0.5207], ["C", 0.4993, 0.8336, 0.5195], ["C", 0.4983, 0.3335, 0.5216], ["C", 0.668, 0.6669, 0.5219], ["C", 0.8286, 0.9994, 0.5213], ["C", 0.6652, 0.169, 0.5206], ["C", 0.8375, 0.5026, 0.5223], ["C", 0.0022, 0.8369, 0.5226], ["C", 0.9989, 0.3318, 0.5203], ["Si", 0.1652, 0.6668, 0.4827], ["Si", 0.333, 0.0011, 0.4841], ["Si", 0.1661, 0.1658, 0.4842], ["Si", 0.3334, 0.4982, 0.483], ["Si", 0.5009, 0.8344, 0.4827], ["Si", 0.5002, 0.3333, 0.4847], ["Si", 0.6678, 0.6663, 0.4849], ["Si", 0.8326, 0.9995, 0.4844], ["Si", 0.6664, 0.1679, 0.4842], ["Si", 0.8337, 0.5001, 0.4851], ["Si", 0.0004, 0.8345, 0.4849], ["Si", 0.9988, 0.3323, 0.484], ["C", 0.1667, 0.5, 0.4718], ["C", 0.3333, 0.8333, 0.4718], ["C", 0.1667, 1.0, 0.4718], ["C", 0.3333, 0.3333, 0.4718], ["C", 0.5, 0.6667, 0.4718], ["C", 0.5, 0.1667, 0.4718], ["C", 0.6667, 0.5, 0.4718], ["C", 0.8333, 0.8333, 0.4718], ["C", 0.6667, 1.0, 0.4718], ["C", 0.8333, 0.3333, 0.4718], ["C", 0.0, 0.6667, 0.4718], ["C", 0.0, 0.1667, 0.4718], ["Si", 0.1667, 0.5, 0.4349], ["Si", 0.3333, 0.8333, 0.4349], ["Si", 0.1667, 1.0, 0.4349], ["Si", 0.3333, 0.3333, 0.4349], ["Si", 0.5, 0.6667, 0.4349], ["Si", 0.5, 0.1667, 0.4349], ["Si", 0.6667, 0.5, 0.4349], ["Si", 0.8333, 0.8333, 0.4349], ["Si", 0.6667, 1.0, 0.4349], ["Si", 0.8333, 0.3333, 0.4349], ["Si", 0.0, 0.6667, 0.4349], ["Si", 0.0, 0.1667, 0.4349], ["C", 0.1667, 0.6667, 0.4227], ["C", 0.3333, 0.0, 0.4227], ["C", 0.1667, 0.1667, 0.4227], ["C", 0.3333, 0.5, 0.4227], ["C", 0.5, 0.8333, 0.4227], ["C", 0.5, 0.3333, 0.4227], ["C", 0.6667, 0.6667, 0.4227], ["C", 0.8333, 0.0, 0.4227], ["C", 0.6667, 0.1667, 0.4227], ["C", 0.8333, 0.5, 0.4227], ["C", 0.0, 0.8333, 0.4227], ["C", 0.0, 0.3333, 0.4227], ["Si", 0.1667, 0.6667, 0.386], ["Si", 0.3333, 0.0, 0.386], ["Si", 0.1667, 0.1667, 0.386], ["Si", 0.3333, 0.5, 0.386], ["Si", 0.5, 0.8333, 0.386], ["Si", 0.5, 0.3333, 0.386], ["Si", 0.6667, 0.6667, 0.386], ["Si", 0.8333, 0.0, 0.386], ["Si", 0.6667, 0.1667, 0.386], ["Si", 0.8333, 0.5, 0.386], ["Si", 0.0, 0.8333, 0.386], ["Si", 0.0, 0.3333, 0.386], ["C", 1.0, 0.5, 0.3738], ["C", 0.1667, 0.8333, 0.3738], ["C", 0.0, 0.0, 0.3738], ["C", 0.1667, 0.3333, 0.3738], ["C", 0.3333, 0.6667, 0.3738], ["C", 0.3333, 0.1667, 0.3738], ["C", 0.5, 0.5, 0.3738], ["C", 0.6667, 0.8333, 0.3738], ["C", 0.5, 1.0, 0.3738], ["C", 0.6667, 0.3333, 0.3738], ["C", 0.8333, 0.6667, 0.3738], ["C", 0.8333, 0.1667, 0.3738], ["Si", 1.0, 0.5, 0.337], ["Si", 0.1667, 0.8333, 0.337], ["Si", 0.0, 0.0, 0.337], ["Si", 0.1667, 0.3333, 0.337], ["Si", 0.3333, 0.6667, 0.337], ["Si", 0.3333, 0.1667, 0.337], ["Si", 0.5, 0.5, 0.337], ["Si", 0.6667, 0.8333, 0.337], ["Si", 0.5, 1.0, 0.337], ["Si", 0.6667, 0.3333, 0.337], ["Si", 0.8333, 0.6667, 0.337], ["Si", 0.8333, 0.1667, 0.337], ["C", 0.1667, 0.6667, 0.3248], ["C", 0.3333, 0.0, 0.3248], ["C", 0.1667, 0.1667, 0.3248], ["C", 0.3333, 0.5, 0.3248], ["C", 0.5, 0.8333, 0.3248], ["C", 0.5, 0.3333, 0.3248], ["C", 0.6667, 0.6667, 0.3248], ["C", 0.8333, 0.0, 0.3248], ["C", 0.6667, 0.1667, 0.3248], ["C", 0.8333, 0.5, 0.3248], ["C", 0.0, 0.8333, 0.3248], ["C", 0.0, 0.3333, 0.3248], ["H", 0.1667, 0.6667, 0.3039], ["H", 0.3333, 0.0, 0.3039], ["H", 0.1667, 0.1667, 0.3039], ["H", 0.3333, 0.5, 0.3039], ["H", 0.5, 0.8333, 0.3039], ["H", 0.5, 0.3333, 0.3039], ["H", 0.6667, 0.6667, 0.3039], ["H", 0.8333, 0.0, 0.3039], ["H", 0.6667, 0.1667, 0.3039], ["H", 0.8333, 0.5, 0.3039], ["H", 0.0, 0.8333, 0.3039], ["H", 0.0, 0.3333, 0.3039], ["Si", 0.0005, 0.4904, 0.9989], ["Si", 0.1639, 0.828, 0.0001], ["Si", 0.0087, 0.0018, 0.9979], ["Si", 0.1694, 0.332, 0.9991], ["Si", 0.3304, 0.6637, 0.0102], ["Si", 0.3354, 0.1654, 0.9987], ["Si", 0.5036, 0.5085, 0.9983], ["Si", 0.6667, 0.8328, 0.999], ["Si", 0.4908, 0.9946, 0.9974], ["Si", 0.6663, 0.3336, 0.0063], ["Si", 0.8315, 0.6698, 0.9982], ["Si", 0.8338, 0.1634, 0.9975], ["C", 0.1618, 0.6608, 0.0132], ["C", 0.3311, 0.9974, 0.0118], ["C", 0.1713, 0.1681, 0.0119], ["C", 0.3343, 0.4985, 0.013], ["C", 0.4987, 0.8338, 0.0122], ["C", 0.5003, 0.3368, 0.0115], ["C", 0.6674, 0.6682, 0.0122], ["C", 0.8353, 0.9993, 0.0107], ["C", 0.6634, 0.1626, 0.0104], ["C", 0.8358, 0.5008, 0.0111], ["C", 0.9998, 0.8315, 0.0119], ["C", 0.9994, 0.3275, 0.0118], ["Si", 0.1645, 0.6653, 0.05], ["Si", 0.3323, 0.9997, 0.0483], ["Si", 0.1666, 0.166, 0.0482], ["Si", 0.3335, 0.4986, 0.0499], ["Si", 0.5006, 0.8345, 0.0496], ["Si", 0.4997, 0.3344, 0.049], ["Si", 0.6676, 0.6675, 0.0484], ["Si", 0.8351, 1.0, 0.0478], ["Si", 0.6658, 0.1654, 0.0488], ["Si", 0.834, 0.5006, 0.0489], ["Si", 0.9997, 0.834, 0.0482], ["Si", 0.9996, 0.331, 0.0483], ["C", 0.1667, 0.5, 0.0611], ["C", 0.3333, 0.8333, 0.0611], ["C", 0.1667, 1.0, 0.0611], ["C", 0.3333, 0.3333, 0.0611], ["C", 0.5, 0.6667, 0.0611], ["C", 0.5, 0.1667, 0.0611], ["C", 0.6667, 0.5, 0.0611], ["C", 0.8333, 0.8333, 0.0611], ["C", 0.6667, 1.0, 0.0611], ["C", 0.8333, 0.3333, 0.0611], ["C", 0.0, 0.6667, 0.0611], ["C", 0.0, 0.1667, 0.0611], ["Si", 0.1667, 0.5, 0.0979], ["Si", 0.3333, 0.8333, 0.0979], ["Si", 0.1667, 1.0, 0.0979], ["Si", 0.3333, 0.3333, 0.0979], ["Si", 0.5, 0.6667, 0.0979], ["Si", 0.5, 0.1667, 0.0979], ["Si", 0.6667, 0.5, 0.0979], ["Si", 0.8333, 0.8333, 0.0979], ["Si", 0.6667, 1.0, 0.0979], ["Si", 0.8333, 0.3333, 0.0979], ["Si", 0.0, 0.6667, 0.0979], ["Si", 0.0, 0.1667, 0.0979], ["C", 0.1667, 0.6667, 0.1102], ["C", 0.3333, 0.0, 0.1102], ["C", 0.1667, 0.1667, 0.1102], ["C", 0.3333, 0.5, 0.1102], ["C", 0.5, 0.8333, 0.1102], ["C", 0.5, 0.3333, 0.1102], ["C", 0.6667, 0.6667, 0.1102], ["C", 0.8333, 0.0, 0.1102], ["C", 0.6667, 0.1667, 0.1102], ["C", 0.8333, 0.5, 0.1102], ["C", 0.0, 0.8333, 0.1102], ["C", 0.0, 0.3333, 0.1102], ["Si", 0.1667, 0.6667, 0.1469], ["Si", 0.3333, 0.0, 0.1469], ["Si", 0.1667, 0.1667, 0.1469], ["Si", 0.3333, 0.5, 0.1469], ["Si", 0.5, 0.8333, 0.1469], ["Si", 0.5, 0.3333, 0.1469], ["Si", 0.6667, 0.6667, 0.1469], ["Si", 0.8333, 0.0, 0.1469], ["Si", 0.6667, 0.1667, 0.1469], ["Si", 0.8333, 0.5, 0.1469], ["Si", 0.0, 0.8333, 0.1469], ["Si", 0.0, 0.3333, 0.1469], ["C", 1.0, 0.5, 0.159], ["C", 0.1667, 0.8333, 0.159], ["C", 0.0, 0.0, 0.159], ["C", 0.1667, 0.3333, 0.159], ["C", 0.3333, 0.6667, 0.159], ["C", 0.3333, 0.1667, 0.159], ["C", 0.5, 0.5, 0.159], ["C", 0.6667, 0.8333, 0.159], ["C", 0.5, 1.0, 0.159], ["C", 0.6667, 0.3333, 0.159], ["C", 0.8333, 0.6667, 0.159], ["C", 0.8333, 0.1667, 0.159], ["Si", 1.0, 0.5, 0.1958], ["Si", 0.1667, 0.8333, 0.1958], ["Si", 0.0, 0.0, 0.1958], ["Si", 0.1667, 0.3333, 0.1958], ["Si", 0.3333, 0.6667, 0.1958], ["Si", 0.3333, 0.1667, 0.1958], ["Si", 0.5, 0.5, 0.1958], ["Si", 0.6667, 0.8333, 0.1958], ["Si", 0.5, 1.0, 0.1958], ["Si", 0.6667, 0.3333, 0.1958], ["Si", 0.8333, 0.6667, 0.1958], ["Si", 0.8333, 0.1667, 0.1958], ["C", 0.1667, 0.6667, 0.2081], ["C", 0.3333, 0.0, 0.2081], ["C", 0.1667, 0.1667, 0.2081], ["C", 0.3333, 0.5, 0.2081], ["C", 0.5, 0.8333, 0.2081], ["C", 0.5, 0.3333, 0.2081], ["C", 0.6667, 0.6667, 0.2081], ["C", 0.8333, 0.0, 0.2081], ["C", 0.6667, 0.1667, 0.2081], ["C", 0.8333, 0.5, 0.2081], ["C", 0.0, 0.8333, 0.2081], ["C", 0.0, 0.3333, 0.2081], ["H", 0.1667, 0.6667, 0.2289], ["H", 0.3333, 0.0, 0.2289], ["H", 0.1667, 0.1667, 0.2289], ["H", 0.3333, 0.5, 0.2289], ["H", 0.5, 0.8333, 0.2289], ["H", 0.5, 0.3333, 0.2289], ["H", 0.6667, 0.6667, 0.2289], ["H", 0.8333, 0.0, 0.2289], ["H", 0.6667, 0.1667, 0.2289], ["H", 0.8333, 0.5, 0.2289], ["H", 0.0, 0.8333, 0.2289], ["H", 0.0, 0.3333, 0.2289], ["O", 0.1875, 0.8209, 0.5644], ["Sr", 0.3224, 0.3282, 0.5965], ["O", 0.951, 0.4953, 0.7138], ["O", 0.9819, 0.4806, 0.9053], ["O", 0.418, 0.6032, 0.6194], ["O", 0.0115, 0.9587, 0.8582], ["Sr", 0.128, 0.4315, 0.8096], ["O", 0.4502, 0.9057, 0.6208], ["O", 0.712, 0.3051, 0.6297], ["O", 0.0197, 0.7461, 0.8073], ["O", 0.3176, 0.4357, 0.7824], ["O", 0.2664, 0.4769, 0.9079], ["O", 0.909, 0.1837, 0.7203], ["Sr", 0.4006, 0.7047, 0.9526], ["Sr", 0.454, 0.1252, 0.8756], ["Sr", 0.6908, 0.555, 0.8951], ["O", 0.1558, 0.7269, 0.7537], ["O", 0.6327, 0.8227, 0.5649], ["Sr", 0.7388, 0.2214, 0.7479], ["O", 0.5013, 0.1976, 0.7317], ["O", 0.0087, 0.8202, 0.9079], ["Sr", 0.9837, 0.6404, 0.9402], ["O", 0.2078, 0.457, 0.7139], ["O", 0.4954, 0.9857, 0.5627], ["Sr", 0.8679, 0.4911, 0.5921], ["Sr", 0.8514, 0.803, 0.7759], ["Sr", 0.8481, 0.4894, 0.6626], ["Sr", 0.2439, 0.8744, 0.6476], ["Sr", 0.3705, 0.7562, 0.5805], ["O", 0.2575, 0.1277, 0.8992], ["O", 0.32, 0.9804, 0.7873], ["Sr", 0.5459, 0.9809, 0.801], ["Ga", 0.3174, 0.7767, 0.8417], ["O", 0.6936, 0.779, 0.8998], ["Ga", 0.5684, 0.4281, 0.8406], ["O", 0.1968, 0.6095, 0.8612], ["O", 0.2677, 0.9108, 0.8489], ["Sr", 0.2373, 0.7041, 0.7059], ["O", 0.4939, 0.521, 0.8603], ["Sr", 0.523, 0.1437, 0.5946], ["O", 0.9789, 0.3518, 0.6675], ["Sr", 0.4967, 0.6373, 0.8144], ["O", 0.8242, 0.1641, 0.9661], ["Ga", 0.1853, 0.7847, 0.7895], ["O", 0.6436, 0.8306, 0.9682], ["O", 0.2915, 0.7576, 0.9146], ["Sr", 0.2393, 0.993, 0.7433], ["Sr", 0.4443, 0.676, 0.7519], ["O", 0.0316, 0.008, 0.9671], ["Sr", 0.455, 0.2751, 0.7869], ["O", 0.6467, 0.8364, 0.6571], ["Sr", 0.2216, 0.3076, 0.871], ["Sr", 0.6591, 0.6822, 0.5938], ["O", 0.6107, 0.4535, 0.6766], ["Sr", 0.1676, 0.0278, 0.8204], ["O", 0.4888, 0.501, 0.566], ["O", 0.2916, 0.9587, 0.6947], ["O", 0.2837, 0.7042, 0.8068], ["O", 0.0351, 0.6488, 0.6317], ["Ga", 0.0637, 0.9998, 0.8934], ["Sr", 0.1165, 0.2751, 0.7517], ["O", 0.4079, 0.2434, 0.8361], ["O", 0.322, 0.6921, 0.664], ["Sr", 0.6512, 0.4776, 0.722], ["Sr", 0.8553, 0.3254, 0.8703], ["O", 0.1653, 0.7999, 0.9695], ["Ga", 0.9891, 0.1913, 0.5797], ["O", 0.0219, 0.2317, 0.6139], ["O", 0.3604, 0.1722, 0.9678], ["O", 0.1633, 0.3292, 0.5642], ["Sr", 0.2604, 0.9735, 0.9379], ["Sr", 0.8227, 0.4734, 0.8031], ["O", 0.9909, 0.0235, 0.5659], ["Sr", 0.7915, 0.1388, 0.643], ["O", 0.5692, 0.3218, 0.9135], ["Sr", 0.4728, 0.7133, 0.8847], ["O", 0.6209, 0.5068, 0.8074], ["O", 0.0434, 0.5105, 0.5645], ["O", 0.3119, 0.1104, 0.6243], ["O", 0.1926, 0.3507, 0.9682], ["Sr", 0.4747, 0.5746, 0.6788], ["Ga", 0.1758, 0.5825, 0.8984], ["Sr", 0.1448, 0.4904, 0.6335], ["O", 0.0108, 0.2703, 0.8446], ["O", 0.7514, 0.4696, 0.8536], ["Ga", 0.4755, 0.7748, 0.6397], ["O", 0.9822, 0.4098, 0.7703], ["Ga", 0.0139, 0.3572, 0.7022], ["O", 0.0052, 0.4823, 0.9679], ["Sr", 0.7989, 0.9936, 0.8703], ["Sr", 0.5, 0.2198, 0.6582], ["O", 0.6325, 0.8198, 0.7829], ["Sr", 0.1227, 0.9462, 0.5914], ["Sr", 0.8329, 0.8829, 0.9391], ["O", 0.5974, 0.6722, 0.7189], ["O", 0.6557, 0.229, 0.79], ["O", 0.8423, 0.6771, 0.5676], ["Sr", 0.0198, 0.7362, 0.8612], ["O", 0.6228, 0.1115, 0.6834], ["O", 0.5141, 0.8417, 0.8433], ["Sr", 0.0217, 0.2998, 0.9369], ["O", 0.9775, 0.104, 0.9048], ["O", 0.4929, 0.5225, 0.9676], ["Ga", 0.4801, 0.0482, 0.7081], ["O", 0.8295, 0.1775, 0.5649], ["Sr", 0.6471, 0.1706, 0.9356], ["Ga", 0.983, 0.5516, 0.749], ["O", 0.6646, 0.3383, 0.5656], ["O", 0.4794, 0.9784, 0.9659], ["O", 0.0781, 0.0395, 0.7684], ["O", 0.6702, 0.1111, 0.8902], ["O", 0.8249, 0.67, 0.9671], ["O", 0.3218, 0.1539, 0.5659], ["Sr", 0.7001, 0.9332, 0.7022], ["O", 0.8247, 0.5682, 0.7579], ["Sr", 0.3721, 0.3387, 0.9364], ["O", 0.4856, 0.9005, 0.7271]]}, "definitions": "The barrier for holes is the channel's valence edge less the insulator's, and that for electrons is the insulator's conduction edge less the channel's. By our own rule, the glass's valence edge passes over one filled level for every 20 anions, which in oxides usually puts it 0.2 to 0.7 eV under the highest, and with nitrogen can put it further. Its conduction edge passes over up to as many empty levels that are spread over fewer than ten atoms.", "run_times": ["r²SCAN and HSE06 on the channel's crystal (8 atoms): 8 s on 16 vCPUs (Intel Xeon).", "melt, quench and vibrations of the glass with PET-MAD, 6 runs (105 atoms): 893 to 1,102 s each on 4 vCPUs (Intel Xeon).", "r²SCAN relaxation of the glass in the DFT code, 6 runs (105 atoms): 218 to 1,026 s each on 16 vCPUs (AMD EPYC, Intel Xeon).", "levels of the glass in the DFT code, once with HSE06 and twice with dielectric-dependent PBE0, 6 runs (105 atoms): 421 to 1,107 s each on 16 vCPUs (AMD EPYC, Intel Xeon).", "melt and quench of the insulator on the channel with PET-MAD, 10 runs (285 atoms): 1,102 to 1,656 s each on 16 vCPUs (AMD EPYC).", "r²SCAN relaxation of the stack in the DFT code, 10 runs (381 atoms): 275 to 847 s each on 16 vCPUs (AMD EPYC, Intel Xeon)."]}